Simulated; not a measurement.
{"formula": "Ti3MoZn2", "space_group": "Cmmm", "property": "electric field gradients and quadrupole couplings", "method": {"name": "r²SCAN", "program": "dft", "known_error": "In our tests on 74 crystals, 83 quadrupole couplings of various elements lay typically 10% from the measured ones, and within 25% four times in five, though small ones can be far off."}, "notes": ["The gradients are for atoms at rest. Vzz is the tensor's principal value of largest size. A coupling is the size of eQVzz/h, for the isotope's tabulated quadrupole moment Q (Stone, IAEA, INDC(NDS)-0833, 2021). A site's number counts its element's sites in the structure's order."], "caution": "Some of these results are doubtful; see the notes after them.", "structure": {"cell": {"a": 4.465, "b": 13.435, "c": 6.203}, "sites": [["Ti", "4k", 0, 0, 0.2465], ["Ti", "8n", 0, 0.3306, 0.2407], ["Mo", "4i", 0, 0.1622, 0], ["Zn", "2b", 0.5, 0, 0], ["Zn", "2c", 0.5, 0, 0.5], ["Zn", "4j", 0, 0.1661, 0.5]], "relaxed_in": "r²SCAN", "starting_structure": "a guess, made by putting other elements into another crystal's structure, and relaxing or resizing it with learned potentials"}, "values": {"sites": {"Ti1": {"Vzz_1e21_V_per_m2": 2.35, "asymmetry": 0.07, "isotope": "49Ti", "quadrupole_coupling_size_MHz": 14.0, "highest_NQR_line_MHz": 3.01}, "Ti2": {"Vzz_1e21_V_per_m2": -0.99, "asymmetry": 0.63, "isotope": "49Ti", "quadrupole_coupling_size_MHz": 5.89, "highest_NQR_line_MHz": 1.21}, "Mo": {"Vzz_1e21_V_per_m2": -2.97, "asymmetry": 0.96, "isotope": "95Mo", "quadrupole_coupling_size_MHz": 1.58, "highest_NQR_line_MHz": 0.42}, "Zn1": {"Vzz_1e21_V_per_m2": 2.31, "asymmetry": 0.01, "Vzz_axis": "along c", "isotope": "67Zn", "quadrupole_coupling_size_MHz": 6.81, "highest_NQR_line_MHz": 2.04}, "Zn2": {"Vzz_1e21_V_per_m2": -0.88, "asymmetry": 0.88, "Vzz_axis": "along c", "isotope": "67Zn", "quadrupole_coupling_size_MHz": 2.58, "highest_NQR_line_MHz": 0.697}, "Zn3": {"Vzz_1e21_V_per_m2": -2.76, "asymmetry": 0.29, "Vzz_axis": "along c", "isotope": "67Zn", "quadrupole_coupling_size_MHz": 8.14, "highest_NQR_line_MHz": 2.4}}}, "ground_state": {"method": "r²SCAN", "program": "dft", "energy_above_hull_meV_per_atom": 2, "magnetic_order": "none"}, "notes_on_the_results": {"notes": ["At Ti1, Ti2 and Mo, a coarser mesh of k-points may change the gradient by up to a quarter, or by 0.04 × 10²¹ V/m² where it is small.", "Where the asymmetry is near 1, Vzz's sign and axis say little.", "The remaining notes are on the crystal's structure and ground state.", "Learned potentials relaxed some other structures of this formula and put them higher, and DFT didn't calculate them, so one may still be lower."]}, "run_times": {"this_property": ["r²SCAN single point with electric field gradients (12 atoms, 1,050 k-points): 19 s on 16 vCPUs (AMD EPYC).", "r²SCAN single point with electric field gradients (12 atoms, 480 k-points): 40 s on 4 vCPUs (AMD EPYC).", "Together these used 7.7 vCPU-minutes."]}}